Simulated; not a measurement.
{"formula": "LiAlF4", "space_group": "C2/c", "property": "band gap", "method": {"name": "HSE06, without phonons or spin–orbit coupling, but for the values that name the coupling", "program": "dft"}, "values": {"band_gap_eV": 9.95, "gap_type": "direct", "valence_top_at": "Γ", "conduction_bottom_at": "Γ", "least_direct_gap_eV": 9.95, "band_gap_with_spin_orbit_eV": 9.95}, "structure": {"cell": {"a": 11.322, "b": 4.822, "c": 5.154, "beta": 89.79}, "sites": [["Li", "4e", 0, -0.0259, 0.25], ["Al", "4c", 0.25, 0.25, 0], ["F", "8f", 0.0991, 0.1448, 1.0121], ["F", "8f", 0.2159, 0.4647, 0.7194]], "relaxed_in": "r²SCAN", "starting_structure": "a calculated one from the Alexandria database"}, "ground_state": {"method": "r²SCAN", "program": "dft", "energy_above_hull_meV_per_atom": 13, "band_gap_eV": 8.52, "magnetic_order": "none"}, "notes_on_the_results": {"notes": ["Spin–orbit coupling doesn't change the gap in r²SCAN on this structure, and so is taken not to change HSE06's."], "on_the_method": {"known_error": "In our tests on 19 halides to which it gave over 6 eV, HSE06 was 2 eV narrower than the measured gap on average."}}, "run_times": {"this_property": ["HSE06 single point with band energies (12 atoms, 36 k-points, bands at 4 k-points): 7 s on 16 vCPUs (Intel Xeon).", "r²SCAN+SOC single point with band energies (12 atoms, 72 k-points, with a search for the band edges over many further k-points): 9 s on 16 vCPUs (Intel Xeon).", "Together these used 4.3 vCPU-minutes.", "Of these, the runs added for a study of the band edges with spin–orbit coupling (methods run: r²SCAN+SOC) used 2.4 vCPU-minutes.", "A calculation may also rest on runs that weren't added for it."]}}